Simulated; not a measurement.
{"formula": "Na2LiSb", "space_group": "P6_3/mmc", "property": "band gap", "method": {"name": "HSE06, without phonons or spin–orbit coupling, but for the values that name the coupling", "program": "dft", "known_error": "In our tests on 150 semiconductors to which it gave 1 to 4 eV, HSE06 missed the measured gap by 0.3 eV on average, and was up to about 1 eV too narrow in ionic ones."}, "notes": ["The change that spin–orbit coupling makes to the gap is from HSE06 made self-consistent with it.", "In our tests on 16 gaps under 4 eV, HSE06 with the coupling was 0.2 eV narrower than measured on average, and it can be 1 eV narrower in an ionic crystal."], "structure": {"cell": {"a": 4.957, "c": 9.552}, "sites": [["Na", "4f", "1/3", "2/3", 0.5861], ["Li", "2b", 0, 0, 0.25], ["Sb", "2c", "1/3", "2/3", 0.25]], "relaxed_in": "r²SCAN+rVV10", "starting_structure": "a calculated one, made by putting other elements into a structure from the Materials Project or the Crystallography Open Database and relaxing it with the learned potential PET-OMat"}, "values": {"band_gap_eV": 1.36, "gap_type": "direct", "valence_top_at": "Γ", "conduction_bottom_at": "Γ", "least_direct_gap_eV": 1.36, "band_gap_with_spin_orbit_eV": 1.17, "least_direct_gap_with_spin_orbit_eV": 1.17}, "ground_state": {"method": "r²SCAN+rVV10", "program": "dft", "energy_above_hull_meV_per_atom": 0, "band_gap_eV": 1.28, "band_gap_with_spin_orbit_eV": 1.1, "magnetic_order": "none"}, "run_times": {"this_property": ["HSE06 single point with band energies (8 atoms, 108 k-points, bands at 3 k-points): 11 s on 16 vCPUs (AMD EPYC).", "HSE06 single point (8 atoms, 32 k-points): 20 s on 16 vCPUs (Intel Xeon).", "HSE06+SOC single point (8 atoms, 32 k-points): 58 s on 16 vCPUs (Intel Xeon).", "Together these used 24 vCPU-minutes."]}}